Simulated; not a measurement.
{"formula": "Bi2Ge3O9", "space_group": "P6_3/m", "property": "the elastic constants, and the bulk, shear and Young's moduli", "method": {"name": "small strains, starting from the crystal as relaxed in optB86b-vdW", "program": "VASP 6.6.1", "run_in": "optB86b-vdW", "as_run": ["VASP strained the relaxed crystal, in optB86b-vdW."], "in_general": "The cell is strained slightly along each independent direction, its atoms are relaxed, and the elastic constants are read from the stresses, in the ground state's own method and magnetic order. The moduli are Hill's means for a dense polycrystal at 0 K. They say how a perfect crystal gives at first, and nothing of when it yields or breaks. Our DFT code, VASP or ABINIT gives the forces and stresses, and our own scripts fit the constants to them. Outside our DFT code they also relax the atoms, and they correct VASP's stress for its cutoff."}, "notes": ["VASP strained the relaxed crystal, in optB86b-vdW."], "values": {"bulk_modulus_in_GPa": 53, "shear_modulus_in_GPa": 32, "Young's_modulus_in_GPa": 79}, "structure": {"cell": {"a": 6.984, "c": 9.953}, "sites": [["Bi", "4f", "1/3", "2/3", 0.0307], ["Ge", "6h", 0.2935, 0.0753, 0.25], ["O", "6h", 0.0676, 0.7953, 0.25], ["O", "12i", 0.074, 0.6465, 0.6018]], "relaxed_in": "optB86b-vdW", "starting_structure": "a measured one from the Crystallography Open Database"}, "notes_on_the_results": {"notes": ["Elastic constants in GPa (atoms relaxed under strains of about 1%, x along a and y in the plane of a and b): C₁₁ = 107, C₁₂ = 21.6, C₁₃ = 34.2, C₃₃ = 80.6, C₄₄ = 26.3.", "A polycrystal, by Hill's mean: bulk modulus 52.6 GPa, shear modulus 31.8 GPa, Young's modulus 79.4 GPa, Poisson's ratio 0.25."]}, "run_times": {"this_calculation": ["The learned potential PET-OMat, finite-difference Hessian to precondition DFT's relaxation, 5 runs (28 atoms): 9 to 12 s each on 4 vCPUs (Intel Xeon), summing to 53 s.", "VASP, optB86b-vdW relaxation in a fixed cell for the elastic constants, 5 runs (28 atoms, 75 k-points): from 3.2 min (1 step) to 23 min (4 steps) on 32 vCPUs, summing to 59 min.", "Together these used 31 vCPU-hours."]}}